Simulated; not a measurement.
{"series": "Ions by the loss of H from MH2F3, in the gas", "what_changes": "the central atom, M", "about": "These values are gathered from the members' own records, and the series may have further members that aren't given here. A pair of members is compared in the methods that have both. The methods disagree on it if two put it in opposite orders, each by more than any stated margin, and it's otherwise too close to tell if one is within that margin. Signs are counted likewise. A percentage is null where the mean size is within the margin. Agreement between methods doesn't show that they're right.", "quantities": [{"quantity": "the threshold at 0 K of dissociative attachment, with the electron on what is lost, in eV", "methods_and_checks": ["A threshold is the least energy that an electron has to bring for the parts at rest, with no barrier or resonance calculated, and a negative one means that the step gives out energy. Single points in PySCF, in a triple-zeta basis with diffuse functions (quadruple zeta for CCSD(T)), on ωB97X-D3(BJ) structures, with a shared spin–orbit shift and, unless the value is vertical, zero-point energy. A member may never have been made. Each ion has the lowest form that any start reached. Other isomers weren't searched for, and may lie lower. Thresholds of attachment aren't checked against measurements."], "members": [{"member": "e⁻ + TaH2F3 → TaHF3 + H⁻", "ωB97M-V": 2.02, "PBE0-D3(BJ)": 2.14, "r²SCAN-D4": 2.15, "B2GP-PLYP-D3(BJ)": 2.27, "CCSD(T)": 2.11}, {"member": "e⁻ + MoH2F3 → MoHF3 + H⁻", "ωB97M-V": 0.96, "PBE0-D3(BJ)": 1.09, "r²SCAN-D4": 1.12, "B2GP-PLYP-D3(BJ)": 1.15, "CCSD(T)": 1.05}, {"member": "e⁻ + WH2F3 → WHF3 + H⁻", "ωB97M-V": 1.35, "PBE0-D3(BJ)": 1.52, "r²SCAN-D4": 1.58, "B2GP-PLYP-D3(BJ)": 1.59, "CCSD(T)": 1.42}], "agreement": {"margin": 0.05, "all methods": {"on_each_member's_sign": {"agree": 3, "disagree": 0}, "on_each_pair's_order": {"agree": 3, "disagree": 0}}, "PBE0-D3(BJ) against ωB97M-V": {"on_each_member's_sign": {"agree": 3, "disagree": 0}, "on_each_pair's_order": {"agree": 3, "disagree": 0}, "mean_difference": 0.14, "mean_absolute_difference_as_percent_of_the_mean_size": 9.7, "mean_absolute_difference_in_changes_between_members_as_percent_of_their_mean_size": 4.7}, "r²SCAN-D4 against ωB97M-V": {"on_each_member's_sign": {"agree": 3, "disagree": 0}, "on_each_pair's_order": {"agree": 3, "disagree": 0}, "mean_difference": 0.173, "mean_absolute_difference_as_percent_of_the_mean_size": 12.0, "mean_absolute_difference_in_changes_between_members_as_percent_of_their_mean_size": 9.4}, "B2GP-PLYP-D3(BJ) against ωB97M-V": {"on_each_member's_sign": {"agree": 3, "disagree": 0}, "on_each_pair's_order": {"agree": 3, "disagree": 0}, "mean_difference": 0.227, "mean_absolute_difference_as_percent_of_the_mean_size": 15.7, "mean_absolute_difference_in_changes_between_members_as_percent_of_their_mean_size": 5.7}, "CCSD(T) against ωB97M-V": {"on_each_member's_sign": {"agree": 3, "disagree": 0}, "on_each_pair's_order": {"agree": 3, "disagree": 0}, "mean_difference": 0.0833, "mean_absolute_difference_as_percent_of_the_mean_size": 5.8, "mean_absolute_difference_in_changes_between_members_as_percent_of_their_mean_size": 1.9}}}, {"quantity": "the threshold at 0 K of dissociative ionisation, in eV", "methods_and_checks": ["A threshold is the least energy that an electron has to bring for the parts at rest, with no barrier or resonance calculated, and a negative one means that the step gives out energy. Single points in PySCF, in a triple-zeta basis with diffuse functions (quadruple zeta for CCSD(T)), on ωB97X-D3(BJ) structures, with a shared spin–orbit shift and, unless the value is vertical, zero-point energy. A member may never have been made. Each ion has the lowest form that any start reached. Other isomers weren't searched for, and may lie lower. The check that follows covers only the members that are marked as within it. On 16 measured thresholds of dissociative ionisation (of halomethanes, three hydrides and three carbonyls), ωB97M-V is off by a mean of 0.25 eV (2.1%), which passes the limit of 3% that was set beforehand, as do its trends."], "members": [{"member": "e⁻ + TaH2F3 → TaHF3⁺ + H + 2 e⁻", "ωB97M-V": 10.46, "PBE0-D3(BJ)": 10.37, "r²SCAN-D4": 10.43, "B2GP-PLYP-D3(BJ)": 10.39, "CCSD(T)": 10.47}, {"member": "e⁻ + MoH2F3 → MoHF3⁺ + H + 2 e⁻", "ωB97M-V": 11.28, "PBE0-D3(BJ)": 11.2, "r²SCAN-D4": 11.13, "B2GP-PLYP-D3(BJ)": 11.16, "CCSD(T)": 11.31}, {"member": "e⁻ + WH2F3 → WHF3⁺ + H + 2 e⁻", "ωB97M-V": 10.78, "PBE0-D3(BJ)": 10.71, "r²SCAN-D4": 10.72, "B2GP-PLYP-D3(BJ)": 10.69, "CCSD(T)": 10.8}], "agreement": {"margin": 0.05, "all methods": {"on_each_member's_sign": {"agree": 3, "disagree": 0}, "on_each_pair's_order": {"agree": 3, "disagree": 0}}, "PBE0-D3(BJ) against ωB97M-V": {"on_each_member's_sign": {"agree": 3, "disagree": 0}, "on_each_pair's_order": {"agree": 3, "disagree": 0}, "mean_difference": -0.08, "mean_absolute_difference_as_percent_of_the_mean_size": 0.7, "mean_absolute_difference_in_changes_between_members_as_percent_of_their_mean_size": 2.4}, "r²SCAN-D4 against ωB97M-V": {"on_each_member's_sign": {"agree": 3, "disagree": 0}, "on_each_pair's_order": {"agree": 3, "disagree": 0}, "mean_difference": -0.08, "mean_absolute_difference_as_percent_of_the_mean_size": 0.7, "mean_absolute_difference_in_changes_between_members_as_percent_of_their_mean_size": 14.6}, "B2GP-PLYP-D3(BJ) against ωB97M-V": {"on_each_member's_sign": {"agree": 3, "disagree": 0}, "on_each_pair's_order": {"agree": 3, "disagree": 0}, "mean_difference": -0.0933, "mean_absolute_difference_as_percent_of_the_mean_size": 0.9, "mean_absolute_difference_in_changes_between_members_as_percent_of_their_mean_size": 6.1}, "CCSD(T) against ωB97M-V": {"on_each_member's_sign": {"agree": 3, "disagree": 0}, "on_each_pair's_order": {"agree": 3, "disagree": 0}, "mean_difference": 0.02, "mean_absolute_difference_as_percent_of_the_mean_size": 0.2, "mean_absolute_difference_in_changes_between_members_as_percent_of_their_mean_size": 2.4}}}, {"quantity": "the threshold at 0 K of dissociative attachment, with the electron on what remains, in eV", "methods_and_checks": ["A threshold is the least energy that an electron has to bring for the parts at rest, with no barrier or resonance calculated, and a negative one means that the step gives out energy. Single points in PySCF, in a triple-zeta basis with diffuse functions (quadruple zeta for CCSD(T)), on ωB97X-D3(BJ) structures, with a shared spin–orbit shift and, unless the value is vertical, zero-point energy. A member may never have been made. Each ion has the lowest form that any start reached. Other isomers weren't searched for, and may lie lower. Thresholds of attachment aren't checked against measurements."], "members": [{"member": "e⁻ + TaH2F3 → TaHF3⁻ + H", "ωB97M-V": 1.54, "PBE0-D3(BJ)": 1.67, "r²SCAN-D4": 1.82, "B2GP-PLYP-D3(BJ)": 1.56, "CCSD(T)": 1.49}, {"member": "e⁻ + MoH2F3 → MoHF3⁻ + H", "ωB97M-V": 0.23, "PBE0-D3(BJ)": 0.27, "r²SCAN-D4": 0.49, "B2GP-PLYP-D3(BJ)": 0.23, "CCSD(T)": 0.26}, {"member": "e⁻ + WH2F3 → WHF3⁻ + H", "note": "The methods disagree on the spin of WHF3⁻: the quartet is lower in PBE0-D3(BJ), by up to 0.02 eV. The relaxed WHF3⁻ is taken as the doublet in every method.", "ωB97M-V": 0.63, "PBE0-D3(BJ)": 0.83, "r²SCAN-D4": 0.98, "B2GP-PLYP-D3(BJ)": 0.66, "CCSD(T)": 0.59}], "agreement": {"margin": 0.05, "all methods": {"on_each_member's_sign": {"agree": 3, "disagree": 0}, "on_each_pair's_order": {"agree": 3, "disagree": 0}}, "PBE0-D3(BJ) against ωB97M-V": {"on_each_member's_sign": {"agree": 3, "disagree": 0}, "on_each_pair's_order": {"agree": 3, "disagree": 0}, "mean_difference": 0.123, "mean_absolute_difference_as_percent_of_the_mean_size": 15.4, "mean_absolute_difference_in_changes_between_members_as_percent_of_their_mean_size": 12.2}, "r²SCAN-D4 against ωB97M-V": {"on_each_member's_sign": {"agree": 3, "disagree": 0}, "on_each_pair's_order": {"agree": 3, "disagree": 0}, "mean_difference": 0.297, "mean_absolute_difference_as_percent_of_the_mean_size": 37.1, "mean_absolute_difference_in_changes_between_members_as_percent_of_their_mean_size": 6.9}, "B2GP-PLYP-D3(BJ) against ωB97M-V": {"on_each_member's_sign": {"agree": 3, "disagree": 0}, "on_each_pair's_order": {"agree": 3, "disagree": 0}, "mean_difference": 0.0167, "mean_absolute_difference_as_percent_of_the_mean_size": 2.1, "mean_absolute_difference_in_changes_between_members_as_percent_of_their_mean_size": 2.3}, "CCSD(T) against ωB97M-V": {"on_each_member's_sign": {"agree": 3, "disagree": 0}, "on_each_pair's_order": {"agree": 3, "disagree": 0}, "mean_difference": -0.02, "mean_absolute_difference_as_percent_of_the_mean_size": 5.0, "mean_absolute_difference_in_changes_between_members_as_percent_of_their_mean_size": 6.1}}}]}